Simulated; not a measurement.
{"series": "Binding of C₃H₂O₄²⁻, to give Cd(II) with n × malonate, at a net charge of +2 − 2n", "what_changes": "the number of ligands, n", "about": "These values are gathered from the members' own records, and the series may have further members that aren't given here. A pair of members is compared in the methods that have both. The methods disagree on it if two put it in opposite orders, each by more than any stated margin, and it's otherwise too close to tell if one is within that margin. Signs are counted likewise. A percentage is null where the mean size is within the margin. Agreement between methods doesn't show that they're right.", "quantities": [{"quantity": "log₁₀ K of binding, with 12 outer waters", "methods_and_checks": ["Single points in def2-TZVPD and SMD water, with any CCSD(T) in a local approximation (DLPNO) and near its basis limit, on B3LYP-D4's structures and vibrations of the lowest forms that a learned potential proposed, at 25 °C. Any CCSD(T) has ωB97M-V's outer waters. All methods share their arrangements, which scatter by about 6 kJ/mol a solute, so small differences between members may be chance. Against 553 binding constants that were measured, or follow from measured constants, ωB97M-V's values with 12 outer waters were 2.5 powers of ten off on average (50% of their mean size), with a mean error of +1.8. The other methods' average misses were: PBE0-D3(BJ) 3.3, r²SCAN-D4 2.9, CCSD(T) 2.5 (on 131). Between like-charged cases that differ only in the ion or the ligand, the 2741 changes were off by 67% of their measured mean size, and 92% of the 1754 of a power of ten or more had the right sign. Within one oxidation state, the 2708 changes were off by 67% of their measured mean size, and 92% of the 1736 of a power of ten or more had the right sign. The check of ωB97M-V, whose marks were 2 powers of ten, 50% and 85%, was missed."], "members": [{"member": "n = 1", "note": "[Cd(H₂O)₇]²⁺ + C₃H₂O₄²⁻ ⇌ [Cd(C₃H₂O₄)(H₂O)₆] + H₂O.", "ωB97M-V": 1.8, "PBE0-D3(BJ)": 3.1, "r²SCAN-D4": 2.7}, {"member": "n = 2", "note": "[Cd(C₃H₂O₄)(H₂O)₆] + C₃H₂O₄²⁻ ⇌ [Cd(C₃H₂O₄)₂(H₂O)₃]²⁻ + 3 H₂O. Its record lists a doubt.", "ωB97M-V": 1.4, "PBE0-D3(BJ)": 2.8, "r²SCAN-D4": 0.4}], "agreement": {"margin": 0.5, "all methods": {"on_each_member's_sign": {"agree": 1, "disagree": 0, "too_close_to_tell": 1}, "on_each_pair's_order": {"agree": 0, "disagree": 0, "too_close_to_tell": 1}}, "PBE0-D3(BJ) against ωB97M-V": {"on_each_member's_sign": {"agree": 2, "disagree": 0}, "on_each_pair's_order": {"agree": 0, "disagree": 0, "too_close_to_tell": 1}, "mean_difference": 1.35, "mean_absolute_difference_as_percent_of_the_mean_size": 84.4, "mean_absolute_difference_in_changes_between_members_as_percent_of_their_mean_size": null}, "r²SCAN-D4 against ωB97M-V": {"on_each_member's_sign": {"agree": 1, "disagree": 0, "too_close_to_tell": 1}, "on_each_pair's_order": {"agree": 0, "disagree": 0, "too_close_to_tell": 1}, "mean_difference": -0.05, "mean_absolute_difference_as_percent_of_the_mean_size": 59.4, "mean_absolute_difference_in_changes_between_members_as_percent_of_their_mean_size": null}}}, {"quantity": "log₁₀ K of binding, with no outer waters", "methods_and_checks": ["Single points in def2-TZVPD and SMD water, with any CCSD(T) in a local approximation (DLPNO) and near its basis limit, on B3LYP-D4's structures and vibrations of the lowest forms that a learned potential proposed, at 25 °C. Each species' form was chosen by ωB97M-V, allowing for outer waters, and so needn't be its lowest without them, or in another method. Against 553 binding constants that were measured, or follow from measured constants, ωB97M-V's values with no outer waters were 9.3 powers of ten off on average (185% of their mean size), with a mean error of +9.3. The other methods' average misses were: PBE0-D3(BJ) 10.0, r²SCAN-D4 10.1, LC-ωPBE-D3(BJ) 10.4, CCSD(T) 9.1 (on 188). Between like-charged cases that differ only in the ion or the ligand, the 2741 changes were off by 121% of their measured mean size, and 93% of the 1754 of a power of ten or more had the right sign. Within one oxidation state, the 2708 changes were off by 120% of their measured mean size, and 93% of the 1736 of a power of ten or more had the right sign. The check of ωB97M-V, whose marks were 2 powers of ten, 50% and 85%, was missed."], "members": [{"member": "n = 1", "note": "[Cd(H₂O)₇]²⁺ + C₃H₂O₄²⁻ ⇌ [Cd(C₃H₂O₄)(H₂O)₆] + H₂O.", "ωB97M-V": 8.6, "PBE0-D3(BJ)": 9.4, "r²SCAN-D4": 10.1, "LC-ωPBE-D3(BJ)": 8.1}, {"member": "n = 2", "note": "[Cd(C₃H₂O₄)(H₂O)₆] + C₃H₂O₄²⁻ ⇌ [Cd(C₃H₂O₄)₂(H₂O)₃]²⁻ + 3 H₂O. Its record lists a doubt.", "ωB97M-V": 9.9, "PBE0-D3(BJ)": 10.7, "r²SCAN-D4": 9.7, "LC-ωPBE-D3(BJ)": 11.6}], "agreement": {"margin": 0.5, "all methods": {"on_each_member's_sign": {"agree": 2, "disagree": 0}, "on_each_pair's_order": {"agree": 0, "disagree": 0, "too_close_to_tell": 1}}, "PBE0-D3(BJ) against ωB97M-V": {"on_each_member's_sign": {"agree": 2, "disagree": 0}, "on_each_pair's_order": {"agree": 1, "disagree": 0}, "mean_difference": 0.8, "mean_absolute_difference_as_percent_of_the_mean_size": 8.6, "mean_absolute_difference_in_changes_between_members_as_percent_of_their_mean_size": 0.0}, "r²SCAN-D4 against ωB97M-V": {"on_each_member's_sign": {"agree": 2, "disagree": 0}, "on_each_pair's_order": {"agree": 0, "disagree": 0, "too_close_to_tell": 1}, "mean_difference": 0.65, "mean_absolute_difference_as_percent_of_the_mean_size": 9.2, "mean_absolute_difference_in_changes_between_members_as_percent_of_their_mean_size": 130.8}, "LC-ωPBE-D3(BJ) against ωB97M-V": {"on_each_member's_sign": {"agree": 2, "disagree": 0}, "on_each_pair's_order": {"agree": 1, "disagree": 0}, "mean_difference": 0.6, "mean_absolute_difference_as_percent_of_the_mean_size": 11.9, "mean_absolute_difference_in_changes_between_members_as_percent_of_their_mean_size": 169.2}}}, {"quantity": "the product's shortest bond from the centre to that ligand, in Å", "methods_and_checks": ["B3LYP-D4 in C-PCM water, with no outer waters. Each species' form was chosen by ωB97M-V, allowing for outer waters, and so needn't be its lowest without them, or in another method."], "members": [{"member": "n = 1", "note": "In [Cd(C₃H₂O₄)(H₂O)₆].", "B3LYP-D4": 2.277}, {"member": "n = 2", "note": "In [Cd(C₃H₂O₄)₂(H₂O)₃]²⁻.", "B3LYP-D4": 2.265}]}]}